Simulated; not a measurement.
{"layers_of": "AlF", "formula": "AlF", "series": "Only the coverage changes.", "face": "Rh(211)", "about": "Part of a network of reactions for the thermal atomic layer deposition of Rh on itself. The slab was cut from the crystal at rev-vdW-DF2's lattice (a = 3.811 Å), and is 8.4 Å thick, with its lowest 50% of atoms held. It has (111) terraces three atoms wide, between (100) steps. In rev-vdW-DF2's tests of this slab with Cl, CO and an adatom, a finer k-mesh than the energies' moved an energy of adsorption by up to 0.02 eV (1.3%), a wider cell (where the site was the same) by 0.006 eV (0.4%), and more held layers by 0.03 eV (1.7%), where the percentages are of those energies' mean size. The clean slab has no moment in rev-vdW-DF2, but r²SCAN+rVV10 has a magnetic state that is 2 meV an atom lower, which isn't used.", "method": "Plane-wave PAW DFT in our DFT code. rev-vdW-DF2 made the structures and vibrations, from starts that learned potentials proposed, and r²SCAN+rVV10, optB88-vdW and RPBE are single points on those structures. optB88-vdW is close kin to rev-vdW-DF2, so their agreement shows little. RPBE has no dispersion, so it binds large fragments too weakly, to the slab and to each other. A star marks what is adsorbed. Energies are electronic, with no zero-point energy unless they say so. PET-MAD ran with D3 dispersion. The slab is Rh72, with its lowest 36 atoms held, in a cell of 1.07 nm² by 25 Å, with a dipole correction. Its k-mesh is 2×2 shifted for structures and 3×3 for energies, which are extrapolated from a Gaussian smearing of 0.2 eV. Each energy had a search for lower electronic states. rev-vdW-DF2's also tested for a magnet, and the other methods have spin only where it found one. Each layer is the lowest that was found with every copy whole and touching the slab, and with no atom of the slab over about 1.8 Å from its site. It has to repeat with the cell, so an order that doesn't fit is missed. Copies may not come within bonding distance, of about 1.25 single bonds, except by metal, Si or B atoms, or as bare P. Nothing here tests a layer against breaking up, or against a compound of the film.", "known_errors": ["Against 9 binding energies of H, O and small molecules on Ru, Rh and Ir, derived from measurements, the mean absolute error was 0.33 eV (29% of the mean size) in rev-vdW-DF2, 0.49 (43%) in r²SCAN+rVV10, 0.33 (29%) in optB88-vdW and 0.29 (25%) in RPBE. In rev-vdW-DF2, all of them were too strong. RPBE's error is mostly that of NH₃ and two alkanes, which it binds too weakly or not at all. In rev-vdW-DF2, 7 differences between them of over 0.2 eV (0.61 on average) were 25% off, and 100% had the right sign. So rev-vdW-DF2 missed our pass mark (0.2 eV and 25%, with differences under 50% off and 85% right in sign). Trends between faces are barely tested. No measured case had a halogen, a precursor or a large ligand, or was on Mo or a compound.", "Against the 7 densest layers seen in vacuum on Ru and Rh, the mean absolute error was 0.10 of a layer (17% of the mean size) in rev-vdW-DF2, 0.14 (23%) in r²SCAN+rVV10, 0.10 (17%) in optB88-vdW and 0.08 (14%) in RPBE. Ours end where one more molecule binds by under 30 kT, partly at assumed temperatures, and Cl's and Br's were 56% and 31% too dense in rev-vdW-DF2, though slow sticking may limit the measured ones. Against 2 measured falls of binding with coverage on Ru, the mean absolute error was 0.18 eV (41% of the mean size) in rev-vdW-DF2, 0.15 (34%) in r²SCAN+rVV10, 0.18 (40%) in optB88-vdW and 0.07 (16%) in RPBE. So rev-vdW-DF2 met our pass mark (20% in the layers, and 0.2 eV and 50% in the falls). No measured case was of a large ligand, or on Mo or a compound.", "For 42 random fragments and faces, a search twice as long from another seed differed by 0.010 eV a copy on average over 216 counts (4% of their mean change with coverage), and 0.24 at worst, where no atom of the slab had moved by over 0.8 Å. Where one had, it was 0.037 eV a copy on average over 69 counts (11% of their mean change with coverage), and 0.23 at worst.", "In 54 random cases with no spin in the narrower cells, VASP's r²SCAN+rVV10 gave the changes in a copy's mean energy with coverage within 0.011 eV of this program's on average (2.4% of their mean size), and 0.05 eV at worst."], "search": "At each count the learned potential PET-MAD began 64 to 112 relaxations, of ordered and random arrangements and of changes to the lowest. Another learned potential also ranked the lowest, with short anneals. DFT relaxed up to 4 of each count, and a lower one may exist.", "reaction": "AlF(g) → AlF*", "how_to_read": "A further copy's energy is the mean for those added since the row before. Structures have z from the clean slab's highest atom. Only the last listed copy vibrates, with everything else still, and it needn't be a typical one.", "clean_face_in_rev-vdW-DF2": {"sides_Å": [[10.44, 0.0], [-2.09, 10.23]], "repeats_of_its_smallest_cell": 6, "work_function_eV": 5.15, "highest_atoms_Å": "Rh 5.91 0.85 -2.24; Rh 5.91 9.37 -2.24; Rh 3.82 2.55 -2.24; Rh 8.00 7.67 -2.24; Rh -0.35 5.96 -2.24; Rh 1.74 4.26 -2.24; Rh 0.00 8.52 -1.37; Rh 2.08 6.82 -1.37; Rh 0.00 0.00 -1.37; Rh 4.17 5.11 -1.37; Rh 6.26 3.41 -1.37; Rh 8.35 1.70 -1.37; Rh 2.43 9.36 -0.72; Rh 4.51 7.66 -0.72; Rh 2.43 0.84 -0.72; Rh 6.60 5.95 -0.72; Rh 8.69 4.25 -0.72; Rh 0.34 2.55 -0.72; Rh 4.83 1.66 0.00; Rh 6.92 -0.05 0.00; Rh 2.75 3.36 0.00; Rh 6.92 8.48 0.00; Rh -1.43 6.77 0.00; Rh 0.66 5.07 0.00"}, "layers": [{"copies": 1, "per_nm²": 0.9, "each_further_copy_eV": {"rev-vdW-DF2": -3.83, "r²SCAN+rVV10": -4.48, "optB88-vdW": -3.75, "RPBE": -3.4, "range": "1.08 eV, 28% of their mean size (0.73 eV without RPBE)", "signs": "agree"}, "in_rev-vdW-DF2": {"copies_by_their_bonds": {"Al to 5 Rh": 1}, "bonds_to_the_slab_Å": {"Al–Rh": "2.54 to 2.77"}, "mean_bader_charge_e": 1.13, "work_function_eV": 5.64, "largest_move_of_a_slab_atom_Å": 0.03, "the_last_copy's_wavenumbers_cm-1": "81 87 170 178 213 797", "structure_Å": "Al 7.21 2.44 0.76; F 7.55 2.86 2.34"}}, {"copies": 4, "per_nm²": 3.7, "each_further_copy_eV": {"rev-vdW-DF2": -3.87, "r²SCAN+rVV10": -4.54, "optB88-vdW": -3.77, "RPBE": -3.3, "range": "1.24 eV, 32% of their mean size (0.77 eV without RPBE)", "signs": "agree"}, "mean_of_all_copies_eV": {"rev-vdW-DF2": -3.86, "r²SCAN+rVV10": -4.53, "optB88-vdW": -3.76, "RPBE": -3.33}, "in_rev-vdW-DF2": {"copies_by_their_bonds": {"Al to 5 Rh": 4}, "bonds_to_the_slab_Å": {"Al–Rh": "2.48 to 2.91"}, "to_the_nearest_other_copy_Å": "1.87 to 1.90", "contacts_of_bonding_length_between_copies": {"Al–Al": 3, "Al–F": 3}, "mean_bader_charge_e": 1.11, "work_function_eV": 5.57, "largest_move_of_a_slab_atom_Å": 0.08, "the_last_copy's_wavenumbers_cm-1": "153 186 220 248 302 485", "structure_Å": "Al 3.33 5.81 0.95; F 4.32 5.35 2.21; Al 0.99 7.56 0.82; F 2.28 7.04 1.96; Al -1.15 9.32 0.82; F 0.17 8.77 1.99; Al 9.24 0.79 0.70; F 10.52 0.30 1.97"}}, {"copies": 6, "per_nm²": 5.6, "each_further_copy_eV": {"rev-vdW-DF2": -4.32, "r²SCAN+rVV10": -5.11, "optB88-vdW": -4.19, "RPBE": -3.71, "range": "1.40 eV, 32% of their mean size (0.92 eV without RPBE)", "signs": "agree"}, "mean_of_all_copies_eV": {"rev-vdW-DF2": -4.01, "r²SCAN+rVV10": -4.72, "optB88-vdW": -3.9, "RPBE": -3.46}, "in_rev-vdW-DF2": {"copies_by_their_bonds": {"Al to 5 Rh": 6}, "bonds_to_the_slab_Å": {"Al–Rh": "2.58 to 2.75"}, "to_the_nearest_other_copy_Å": "1.85", "contacts_of_bonding_length_between_copies": {"Al–F": 6, "Al–Al": 6}, "mean_bader_charge_e": 1.18, "work_function_eV": 5.31, "largest_move_of_a_slab_atom_Å": 0.08, "the_last_copy's_wavenumbers_cm-1": "138 157 240 352 403 508", "structure_Å": "Al 9.30 0.74 0.83; F 10.62 0.23 2.01; Al 0.95 7.56 0.83; F 2.27 7.04 2.01; Al -1.13 9.26 0.83; F 0.19 8.75 2.01; Al 3.04 5.86 0.83; F 4.36 5.34 2.01; Al 5.13 4.15 0.83; F 6.45 3.64 2.01; Al 7.22 2.45 0.83; F 8.54 1.93 2.01"}}, {"copies": 7, "per_nm²": 6.6, "each_further_copy_eV": {"rev-vdW-DF2": -3.28, "r²SCAN+rVV10": -3.85, "optB88-vdW": -3.22, "RPBE": -2.81, "range": "1.04 eV, 32% of their mean size (0.63 eV without RPBE)", "signs": "agree"}, "mean_of_all_copies_eV": {"rev-vdW-DF2": -3.91, "r²SCAN+rVV10": -4.6, "optB88-vdW": -3.81, "RPBE": -3.36}, "in_rev-vdW-DF2": {"copies_by_their_bonds": {"Al to 5 Rh": 6, "Al to 3 Rh": 1}, "bonds_to_the_slab_Å": {"Al–Rh": "2.45 to 2.76"}, "to_the_nearest_other_copy_Å": "1.84 to 3.18", "contacts_of_bonding_length_between_copies": {"Al–F": 6, "Al–Al": 6}, "mean_bader_charge_e": 1.18, "work_function_eV": 5.71, "largest_move_of_a_slab_atom_Å": 0.18, "the_last_copy_is_bonded": "Al to 3 Rh", "the_last_copy's_wavenumbers_cm-1": "80 90 148 185 248 829", "structure_Å": "Al 9.33 0.77 0.84; F 10.58 0.15 2.05; Al 0.97 7.57 0.84; F 2.31 7.08 2.00; Al -1.14 9.25 0.83; F 0.18 8.74 2.02; Al 3.04 5.86 0.83; F 4.39 5.38 2.00; Al 5.13 4.16 0.84; F 6.44 3.63 2.02; Al 7.20 2.44 0.84; F 8.47 1.88 2.05; Al 0.95 3.29 1.68; F 0.73 3.02 3.30"}}, {"copies": 8, "per_nm²": 7.5, "each_further_copy_eV": {"rev-vdW-DF2": -3.26, "r²SCAN+rVV10": -3.88, "optB88-vdW": -3.2, "RPBE": -2.79, "range": "1.09 eV, 33% of their mean size (0.68 eV without RPBE)", "signs": "agree"}, "mean_of_all_copies_eV": {"rev-vdW-DF2": -3.83, "r²SCAN+rVV10": -4.51, "optB88-vdW": -3.73, "RPBE": -3.29}, "in_rev-vdW-DF2": {"copies_by_their_bonds": {"Al to 5 Rh": 6, "Al to 3 Rh": 2}, "bonds_to_the_slab_Å": {"Al–Rh": "2.40 to 2.75"}, "to_the_nearest_other_copy_Å": "1.83 to 3.02", "contacts_of_bonding_length_between_copies": {"Al–F": 6, "Al–Al": 7}, "mean_bader_charge_e": 1.19, "work_function_eV": 6.05, "largest_move_of_a_slab_atom_Å": 0.19, "the_last_copy_is_bonded": "Al to 3 Rh", "the_last_copy's_wavenumbers_cm-1": "85 93 170 186 254 833", "structure_Å": "Al 9.32 0.76 0.84; F 10.66 0.28 2.00; Al 0.97 7.58 0.85; F 2.19 6.95 2.07; Al -1.14 9.28 0.84; F 0.10 8.68 2.05; Al 3.06 5.87 0.85; F 4.31 5.25 2.05; Al 5.14 4.15 0.84; F 6.50 3.68 2.00; Al 7.23 2.46 0.84; F 8.59 2.00 2.00; Al 5.30 8.28 1.70; F 5.13 7.88 3.29; Al 4.97 0.03 1.70; F 4.61 -0.21 3.29"}}, {"copies": 10, "per_nm²": 9.4, "each_further_copy_eV": {"rev-vdW-DF2": -3.68, "r²SCAN+rVV10": -4.28, "optB88-vdW": -3.7, "RPBE": -3.15, "range": "1.13 eV, 31% of their mean size (0.60 eV without RPBE)", "signs": "agree"}, "mean_of_all_copies_eV": {"rev-vdW-DF2": -3.8, "r²SCAN+rVV10": -4.46, "optB88-vdW": -3.73, "RPBE": -3.26}, "in_rev-vdW-DF2": {"copies_by_their_bonds": {"Al to 3 Rh": 6, "Al to 5 Rh": 4}, "bonds_to_the_slab_Å": {"Al–Rh": "2.39 to 3.14"}, "to_the_nearest_other_copy_Å": "1.84 to 1.93", "contacts_of_bonding_length_between_copies": {"Al–Al": 12, "Al–F": 10}, "mean_bader_charge_e": 1.11, "work_function_eV": 4.71, "largest_move_of_a_slab_atom_Å": 0.19, "the_last_copy_is_bonded": "Al to 5 Rh", "the_last_copy's_wavenumbers_cm-1": "160 212 233 254 302 530", "structure_Å": "Al 8.96 4.77 1.75; F 10.14 3.90 2.85; Al 4.97 8.02 1.75; F 6.18 7.51 3.07; Al 3.48 2.13 2.01; F 4.03 0.74 3.07; Al 2.69 9.89 1.75; F 3.88 9.02 2.85; Al 7.65 7.24 2.01; F 8.21 5.85 3.07; Al 0.83 7.67 0.72; F 1.39 8.55 2.22; Al 3.17 5.76 0.72; F 3.92 6.48 2.22; Al 0.80 2.91 1.75; F 2.00 2.39 3.07; Al 9.44 0.64 0.72; F 10.18 1.37 2.22; Al 7.09 2.56 0.72; F 7.65 3.43 2.22"}}, {"copies": 12, "per_nm²": 11.2, "each_further_copy_eV": {"rev-vdW-DF2": -3.69, "r²SCAN+rVV10": -4.42, "optB88-vdW": -3.58, "RPBE": -3.18, "range": "1.24 eV, 33% of their mean size (0.84 eV without RPBE)", "signs": "agree"}, "mean_of_all_copies_eV": {"rev-vdW-DF2": -3.78, "r²SCAN+rVV10": -4.45, "optB88-vdW": -3.7, "RPBE": -3.25}, "in_rev-vdW-DF2": {"copies_by_their_bonds": {"Al to 5 Rh": 6, "Al to 3 Rh": 6}, "bonds_to_the_slab_Å": {"Al–Rh": "2.47 to 3.12"}, "to_the_nearest_other_copy_Å": "1.81 to 1.90", "contacts_of_bonding_length_between_copies": {"Al–F": 12, "Al–Al": 18}, "mean_bader_charge_e": 1.14, "work_function_eV": 4.99, "largest_move_of_a_slab_atom_Å": 0.49, "the_last_copy_is_bonded": "Al to 3 Rh", "the_last_copy's_wavenumbers_cm-1": "171 237 337 383 412 520", "structure_Å": "Al 7.20 2.45 0.70; F 7.71 3.35 2.23; Al 0.81 2.84 1.75; F 2.02 2.45 3.10; Al 4.99 7.96 1.75; F 6.19 7.56 3.10; Al 7.76 7.38 2.18; F 8.26 5.87 3.10; Al 2.62 9.89 1.75; F 3.92 9.06 2.78; Al 8.89 4.77 1.75; F 10.18 3.94 2.78; Al 0.94 7.56 0.70; F 1.45 8.46 2.23; Al 9.31 0.73 0.70; F 10.09 1.41 2.23; Al -1.17 9.22 0.81; F -1.58 8.71 2.73; Al 3.05 5.84 0.70; F 3.83 6.53 2.23; Al 5.09 4.10 0.81; F 4.68 3.60 2.73; Al 3.59 2.26 2.18; F 4.08 0.76 3.10"}}, {"copies": 13, "per_nm²": 12.2, "each_further_copy_eV": {"rev-vdW-DF2": -2.03, "r²SCAN+rVV10": -2.78, "optB88-vdW": -1.93, "RPBE": -1.32, "range": "1.46 eV, 72% of their mean size (0.85 eV without RPBE)", "signs": "agree"}, "mean_of_all_copies_eV": {"rev-vdW-DF2": -3.65, "r²SCAN+rVV10": -4.33, "optB88-vdW": -3.56, "RPBE": -3.1}, "in_rev-vdW-DF2": {"copies_by_their_bonds": {"Al to 5 Rh": 6, "Al to 3 Rh": 5, "Al to 2 Rh": 2}, "bonds_to_the_slab_Å": {"Al–Rh": "2.40 to 2.77"}, "to_the_nearest_other_copy_Å": "1.80 to 1.95", "contacts_of_bonding_length_between_copies": {"Al–Al": 18, "Al–F": 13}, "mean_bader_charge_e": 1.16, "work_function_eV": 4.88, "largest_move_of_a_slab_atom_Å": 0.45, "the_last_copy_is_bonded": "Al to 5 Rh", "the_last_copy's_wavenumbers_cm-1": "199 235 275 314 359 631", "structure_Å": "Al 1.42 9.97 1.57; F 2.28 10.10 3.13; Al 0.92 2.92 1.79; F 2.20 2.65 3.20; Al 5.89 0.88 2.59; F 6.76 -0.63 3.23; Al 7.19 6.66 1.75; F 8.02 5.50 2.94; Al 3.83 2.83 2.41; F 4.93 2.12 3.69; Al -1.10 4.94 1.77; F -0.21 3.90 2.95; Al -1.21 9.21 0.68; F -0.35 9.93 2.16; Al 7.23 2.46 0.75; F 7.29 2.09 2.66; Al 9.33 0.77 0.70; F 10.20 1.48 2.20; Al 4.92 8.35 1.84; F 6.02 7.30 2.97; Al 5.21 4.24 0.65; F 4.82 4.39 2.54; Al 3.08 5.93 0.70; F 3.65 6.98 2.16; Al 0.87 7.41 0.61; F 1.26 8.13 2.18"}}, {"copies": 14, "per_nm²": 13.1, "each_further_copy_eV": {"rev-vdW-DF2": -2.37, "r²SCAN+rVV10": -3.06, "optB88-vdW": -2.34, "RPBE": -1.93, "range": "1.13 eV, 47% of their mean size (0.72 eV without RPBE)", "signs": "agree"}, "mean_of_all_copies_eV": {"rev-vdW-DF2": -3.55, "r²SCAN+rVV10": -4.24, "optB88-vdW": -3.48, "RPBE": -3.02}, "in_rev-vdW-DF2": {"copies_by_their_bonds": {"Al to 5 Rh": 6, "Al to 3 Rh": 5, "Al to 2 Rh": 3}, "bonds_to_the_slab_Å": {"Al–Rh": "2.37 to 2.79"}, "to_the_nearest_other_copy_Å": "1.83 to 2.00", "contacts_of_bonding_length_between_copies": {"Al–Al": 22, "Al–F": 14}, "mean_bader_charge_e": 1.18, "work_function_eV": 4.85, "largest_move_of_a_slab_atom_Å": 0.47, "the_last_copy_is_bonded": "Al to 3 Rh", "the_last_copy's_wavenumbers_cm-1": "138 207 244 346 401 495", "structure_Å": "Al 1.01 3.25 1.77; F 2.18 2.91 3.24; Al 7.41 6.98 1.92; F 8.01 5.58 2.96; Al 7.25 2.54 0.68; F 7.20 2.64 2.53; Al 9.36 0.85 0.71; F 9.51 0.60 2.59; Al 0.87 7.45 0.70; F 1.12 8.18 2.33; Al 2.97 5.78 0.57; F 3.21 6.65 2.14; Al 5.20 4.27 0.65; F 4.79 4.44 2.51; Al 5.99 1.14 2.66; F 7.23 0.37 3.77; Al 6.13 9.51 2.60; F 7.23 8.18 3.35; Al 3.80 2.88 2.39; F 4.86 2.20 3.72; Al -1.16 9.29 0.64; F -0.33 10.10 2.15; Al 3.56 -0.19 1.69; F 4.66 -0.18 3.15; Al 3.94 8.25 1.49; F 4.80 8.25 3.07; Al -1.24 4.90 1.71; F -0.38 3.76 2.89"}}, {"copies": 18, "per_nm²": 16.9, "mean_of_all_copies_eV": {"rev-vdW-DF2": -3.3, "r²SCAN+rVV10": -4.0, "optB88-vdW": -3.23, "RPBE": -2.76}, "in_rev-vdW-DF2": {"copies_by_their_bonds": {"Al to 6 Rh": 6, "Al to 4 Rh": 6, "Al to 2 Rh": 6}, "bonds_to_the_slab_Å": {"Al–Rh": "2.43 to 2.58"}, "to_the_nearest_other_copy_Å": "1.80 to 1.95", "contacts_of_bonding_length_between_copies": {"Al–F": 21, "Al–Al": 36}, "mean_bader_charge_e": 1.25, "work_function_eV": 5.2, "largest_move_of_a_slab_atom_Å": 1.43, "the_last_copy_is_bonded": "Al to 2 Rh", "the_last_copy's_wavenumbers_cm-1": "225 263 338 401 445 546", "structure_Å": "Al 7.68 3.02 0.57; F 8.20 3.65 2.34; Al 5.11 8.40 1.63; F 5.55 8.94 3.32; Al 9.76 1.29 0.47; F 10.01 1.61 2.38; Al 2.99 1.53 1.61; F 3.41 2.04 3.34; Al 5.58 4.70 0.49; F 6.02 5.24 2.33; Al -1.14 4.98 1.63; F -0.70 5.52 3.32; Al 0.91 3.25 1.49; F 1.21 3.62 3.28; Al 1.40 8.11 0.47; F 1.67 8.43 2.38; Al 7.13 6.60 1.58; F 7.51 7.07 3.34; Al 3.51 6.42 0.57; F 4.02 7.06 2.34; Al 2.35 5.00 2.77; F 3.74 4.60 3.87; Al -1.83 8.42 2.79; F -0.44 8.04 3.88; Al -0.69 9.81 0.55; F -0.18 10.43 2.33; Al 0.45 6.94 2.74; F 1.71 6.27 3.87; Al 6.52 1.60 2.77; F 7.89 1.22 3.88; Al 3.00 10.06 1.49; F 3.31 10.43 3.28; Al 4.52 3.41 2.76; F 5.85 2.88 3.87; Al 6.71 10.35 2.74; F 7.97 9.70 3.88"}}], "denser_layers": "With 19 copies PET-MAD's relaxations left no such layer: a copy broke up (31 starts); a copy rose out of contact with the slab (1 start). DFT didn't try that count. So the last row is where the search ended, and a real layer may saturate before or after it.", "unevenness": "In rev-vdW-DF2 these counts lie above patches of a thinner and a denser layer: 4 (0.62 eV a cell), 7 (0.27 eV a cell), 8 (0.56 eV a cell), 10 (0.29 eV a cell), 13 (0.30 eV a cell), 14 (0.26 eV a cell). Either the copies gather into islands, or the denser layer rebuilds the face, or the cell or the search missed a lower arrangement.", "whether_the_methods_agree_on_further_copies": {"margin_eV": 0.05, "on_each_member's_sign": {"agree": 9, "disagree": 0}, "on_each_pair's_order": {"agree": 32, "disagree": 2, "too_close_to_tell": 2}}, "doubts": ["Some of these results are doubtful; see the notes after them."], "notes_on_the_results": {"doubts": ["With 18 in the cell, atoms of the slab move by up to 1.4 Å, which the listed structures don't show. So those energies include a lifting of atoms or a rebuilding of the face, which wasn't searched for itself. They can lie several eV a cell above the lowest, so no further copy's energy is listed between such a row and the next."]}, "run_times": ["a search for a fragment's layers with the learned potential PET-MAD (120 atoms): 4,583 s on 16 vCPUs (AMD EPYC).", "anneals by molecular dynamics, and relaxations with a learned potential, and not DFT, 10 runs (74 to 108 atoms): 33 to 114 s each on one shared H100.", "relaxations with a learned potential, and not DFT, 10 runs (74 to 108 atoms): 1 to 2 s each on one shared H100.", "rev-vdW-DF2 relaxation of a slab in our DFT code, 37 runs (72 to 108 atoms): 34 to 141 s each on 16 vCPUs (AMD EPYC).", "rev-vdW-DF2 single point on a slab in our DFT code, with a search for lower electronic states, 12 runs (72 to 108 atoms): 25 to 542 s each on 16 vCPUs (AMD EPYC).", "r²SCAN+rVV10 single point on a slab in our DFT code, with a search for lower electronic states, 11 runs (72 to 108 atoms): 122 to 260 s each on 16 vCPUs (AMD EPYC).", "optB88-vdW single point on a slab in our DFT code, with a search for lower electronic states, 11 runs (72 to 108 atoms): 38 to 181 s each on 16 vCPUs (AMD EPYC, Intel Xeon).", "RPBE single point on a slab in our DFT code, with a search for lower electronic states, 11 runs (72 to 108 atoms): 29 to 79 s each on 16 vCPUs (AMD EPYC).", "rev-vdW-DF2 force constants of an adsorbate by finite differences in our DFT code, 10 runs (74 to 108 atoms): 163 to 324 s each on 16 vCPUs (AMD EPYC)."]}